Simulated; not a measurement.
{"reaction": "Li(NMe2) → Li + NMe2", "what": "Loss of NMe2 from (dimethylamido)lithium as a radical, in the gas", "ligands": {"NMe2": "dimethylamido"}, "about": "Each species is calculated as one uncharged molecule in vacuum, in its lowest form found, whatever its form in a real solid, liquid or vapour. Molecules are chosen to fill series, and some have never been made.", "series": ["Loss of NMe2 from M(NMe2) as a radical, in the gas", "Loss of X from LiX as a radical, in the gas"], "method": {"program": "The DFT code, in Gaussian basis sets, with all electrons and scalar relativity (X2C).", "structures": "Shapes, conformers and spins were searched with the learned potential OrbMol-v2. The lowest few of each spin were then relaxed in PBE0-D3(BJ), which also gave the harmonic vibrations. That used x2c-TZVPPall on C and H, and the energies' basis on other atoms.", "energies": "Single points on those structures, each with a search for lower electronic states, in x2c-TZVPPall (quadruple zeta from K on) with added diffuse functions, and with no counterpoise correction. Open shells are unrestricted, and so is a singlet where that lowers it. Each species has the spin that is lowest in ωB97M-V, which is the main method. ωB97M(2) is a double hybrid.", "CCSD(T)": "On restricted Hartree–Fock orbitals, in x2c-TZVPPall, plus MP2's change on going to x2c-QZVPPall with added diffuse functions. Hf to Hg instead have cc-pwCVTZ-PP and cc-pwCVQZ-PP, with core potentials. The valence is correlated, with any shells just under it, and the rest is frozen. It isn't extrapolated to a complete basis.", "thermal_terms": "An ideal gas at 1 bar, of rigid rotors with PBE0-D3(BJ)'s unscaled harmonic vibrations. The entropy of modes under about 100 cm⁻¹ is damped by Grimme's formula. Only one conformer counts, so entropies and free energies of floppy molecules are rough. All the methods share these terms, and the spin–orbit shift.", "charges_and_bond_orders": "Intrinsic charges and spin populations come from the DFT code's own form of intrinsic atomic orbitals, and bond orders are Wiberg–Mayer indices in similar orbitals.", "spin_orbit_coupling": "Only degenerate radicals' first-order lowering is counted, from their PBE0 orbitals, or for a free atom from the DFT code's built-in PBE atom."}, "check_against_measurements": "This reaction counts as unchecked, as the check had too few cases like it. On 36 measured main-group bond enthalpies (nearly all to H, halogens or alkyls, and none of them to Ga or In), ωB97M-V is off by a mean of 10 kJ/mol (3.1%), and passes the marks that were set beforehand.", "check_of_the_search": "Of 139 random reactions that were searched again, with 2.5 times the effort and other random starts, 0 of 263 species and 2 of 32 saddles came out over 4 kJ/mol lower. The largest fall in a barrier was 41 kJ/mol (13%). The reaction enthalpies moved by a mean of 0.1 kJ/mol (0.04%). That leaves out 1 whose repeat hadn't ended.", "products_less_reactants": {"enthalpy_at_298_K_kJ_per_mol": {"ωB97M-V": 241.9, "PBE0-D3(BJ)": 217.5, "r²SCAN-D4": 213.3, "ωB97M(2)": 237.1, "CCSD(T)": 243.4}, "agreement": "The 5 values agree on its sign. They span 30 kJ/mol, or 12% of ωB97M-V's.", "its_parts_kJ_per_mol": {"ωB97M-V electronic energy": 245.8, "spin–orbit shift": 0.0, "PBE0-D3(BJ) zero-point energy": -7.9, "heating to 298 K": 4.0}, "PBE0-D3(BJ)_entropy_at_298_K_J_per_mol_K": 125, "ωB97M-V_Gibbs_energy_at_1_bar_kJ_per_mol": {"298 K": 205, "500 K": 180, "700 K": 155}, "D3(BJ)_dispersion's_part_of_PBE0's_value_kJ_per_mol": 4.0}, "the_broken_bond_in_PBE0-D3(BJ)": {"ligand": "NMe2", "distances_Å": {"Li–N": 1.737}, "bond_order": 0.28, "relaxed_force_constant_N_per_m": 190, "ligand's_intrinsic_charge_e": -0.9, "ligand's_Bader_charge_e": -0.9, "electronic_energy_to_part_the_unrelaxed_fragments_kJ_per_mol": 222, "their_relaxation_afterwards_kJ_per_mol": {"the rest": 0, "the ligand": -3}}, "ceilings_on_the_rate": {"method": "A rough ceiling, as no path was searched: the equilibrium constant, times the rate at which the two products would rejoin if every collision of hard spheres 5 Å across did so, and at most kT/h. A barrier to rejoining, a change of spin or the need to line up makes the real rate lower, perhaps by powers of ten. It's the forward rate alone, in the high-pressure limit, so a small molecule at a reactor's pressure can be far slower, and a surface far faster. The rates aren't checked against measurements, and an error of 10 kJ/mol changes one 8-fold at 300 °C. The methods share their entropies, whose error can be tenfold too, and isn't in the spread.", "200 °C": {"log10_of_the_rate_per_s": {"ωB97M-V": -10.0, "PBE0-D3(BJ)": -7.3, "r²SCAN-D4": -6.8, "ωB97M(2)": -9.5, "CCSD(T)": -10.2}, "spread_across_methods_in_powers_of_ten": 3.3, "in_ωB97M-V": {"set_by": "the products' parting", "ΔH_kJ_per_mol": 243, "log10_of_the_prefactor_of_exp(−ΔH/RT)_per_s": 16.8}}, "300 °C": {"log10_of_the_rate_per_s": {"ωB97M-V": -5.4, "PBE0-D3(BJ)": -3.1, "r²SCAN-D4": -2.8, "ωB97M(2)": -4.9, "CCSD(T)": -5.5}, "spread_across_methods_in_powers_of_ten": 2.7, "in_ωB97M-V": {"set_by": "the products' parting", "ΔH_kJ_per_mol": 243, "log10_of_the_prefactor_of_exp(−ΔH/RT)_per_s": 16.7}}, "400 °C": {"log10_of_the_rate_per_s": {"ωB97M-V": -2.1, "PBE0-D3(BJ)": -0.2, "r²SCAN-D4": 0.1, "ωB97M(2)": -1.8, "CCSD(T)": -2.2}, "spread_across_methods_in_powers_of_ten": 2.3, "in_ωB97M-V": {"set_by": "the products' parting", "ΔH_kJ_per_mol": 243, "log10_of_the_prefactor_of_exp(−ΔH/RT)_per_s": 16.7}}}, "species": [{"species": "Li(NMe2)", "name": "(dimethylamido)lithium", "formula": "C2H6LiN", "spin": "singlet", "starts_relaxed": {"by the learned potential": 16, "by DFT, until clearly higher": 1}, "in_PBE0-D3(BJ)": {"bonds_to_the_centre": [{"ligand": "NMe2", "count": 1, "distances_Å": {"Li–N": 1.737}, "bond_order": 0.28, "relaxed_force_constant_N_per_m": 190, "ligand's_intrinsic_charge_e": -0.9}], "centre's_charge_e": {"intrinsic": 0.9, "Bader": 0.9}, "dipole_moment_D": 5.7, "highest_filled_level_eV": -4.13, "orbital_gap_eV": 3.03, "zero_point_energy_kJ_per_mol": 210.6, "entropy_at_298_K_J_per_mol_K": 293, "strongest_harmonic_infrared_bands_[cm⁻¹,km/mol]": [[1016, 117], [1209, 95], [2879, 362], [2889, 285], [3023, 164]], "atoms_Å": "Li 0.000 0.000 0.000; C -1.056 1.580 -2.084; N -1.101 1.132 -0.724; C -2.198 1.767 -0.056; H -1.980 1.348 -2.649; H -0.919 2.676 -2.176; H -0.228 1.115 -2.634; H -2.120 2.873 -0.049; H -2.268 1.452 0.993; H -3.178 1.542 -0.520"}}, {"species": "Li", "name": "lithium atom", "formula": "Li", "spin": "doublet", "⟨S²⟩_in_ωB97M-V": 0.75, "in_PBE0-D3(BJ)": {"centre's_intrinsic_spin_population": 1.0, "dipole_moment_D": 0.0, "highest_filled_level_eV": -3.81, "orbital_gap_eV": 3.04, "zero_point_energy_kJ_per_mol": 0.0, "entropy_at_298_K_J_per_mol_K": 139, "atoms_Å": "Li 0.000 0.000 0.000"}}, {"species": "NMe2", "name": "dimethylaminyl radical", "formula": "C2H6N", "smiles": "C[N]C", "spin": "doublet", "⟨S²⟩_in_ωB97M-V": 0.754}], "run_times": ["search over shapes, conformers and spins, with the learned potential OrbMol-v2, 2 runs (9 to 10 atoms): 11 to 20 s each on 4 vCPUs (AMD EPYC).", "PBE0-D3(BJ) relaxations and vibrations, in the DFT code, 3 runs (1 to 10 atoms): 8 to 51 s each on 4 vCPUs (AMD EPYC).", "single points in four functionals, with PBE0's charges and bond orders, in the DFT code, 3 runs (1 to 10 atoms): 13 to 107 s each on 4 vCPUs (AMD EPYC).", "CCSD(T) in a triple-zeta basis, and MP2 in a quadruple-zeta one, in the DFT code, 2 runs (9 to 10 atoms): 20 to 28 s each on 8 vCPUs (AMD EPYC).", "CCSD(T) in a triple-zeta basis, and MP2 in a quadruple-zeta one, in the DFT code (1 atoms): 5 s on 4 vCPUs (AMD EPYC).", "PBE0-D3(BJ) single points of the two unrelaxed fragments, in the DFT code (1 atoms): 6 s on 4 vCPUs (AMD EPYC)."]}